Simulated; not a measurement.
{"material": "amorphous SiO₂/largely crystalline HfO₂ with an oxide layer of 75% Mg and 25% Ba", "family": "dipole layers between amorphous silica and largely crystalline hafnia", "design": {"dopant": "Mg", "codopant": "Ba", "share": 25}, "added_cations_1e14_per_cm2": {"Ba": 1.81, "Mg": 5.44}, "method": "Learned potentials made this structure. NEP89 quenched the two films, and PET-MAD relaxed them, and then, with every mass set to 25 u, melted the middle of the stack at 5000 K, held it at 3200 K for 4.5 ps, cooled it to 1400 K in 9 ps and then to 100 K, and relaxed it. r²SCAN at 500 eV (PAW, Γ point, dipole correction) then relaxed it for up to 12 steps, towards 0.12 eV/Å. Atoms tagged 0 stayed where the potentials put them, and those tagged 2 moved as one body. The undoped stacks' and crystalline oxides' values were calculated beforehand in the DFT code, with the same PAW files. A threshold shift is the vacuum step of a blank, which is the same stack with a layer of HfO₂, less this stack's.", "check_against_measurements": "This method missed its check: for six elements, differences between mean shifts were 0.32 V off, where 0.25 was allowed and predicting no change gives 0.44. That supports a large change's direction, and not its size. The other quantities are unchecked. No measured shift was compared for Ba.", "limits": "There is no silicon channel, gate metal or fixed charge, and the layer was put at the interface by hand. The potentials have no explicit long-range electrostatics. PET-MAD's energies favour large dipoles more than r²SCAN's do, so it probably exaggerates differences between layers. The slab's free faces can set its gap. The melt's height is fixed by an assumed volume for each oxide, which the added thickness mostly repeats.", "note": "This is one small glass. Its step scatters from glass to glass by 0.6 to 1.2 V, depending on the layer, so only the mean of many is a prediction. A state's shares are as the DFT code divides it among the atoms, and another division would give other shares.", "zero_of_the_shifts": "The blank only adds HfO₂ to HfO₂, which should shift nothing, yet its vacuum step lies 0.26 ± 0.05 V from that of the stack with no layer, for an unknown cause. So the zero of these shifts is unsure by about that much, and those from the blank were mostly more negative than the measured ones.", "threshold_shift_of_all_cells_V": {"mean": -0.705, "standard_error": 0.079, "cells": 128, "mean_from_the_stack_with_no_layer": -0.441}, "r2SCAN": {"vacuum_step_hafnia_less_silica_eV": -0.975, "slab_gap_eV": 4.365, "highest_filled_state_shares": {"O": 0.96, "Si": 0.0, "Hf": 0.04, "Mg": 0.0, "Ba": 0.0}, "lowest_empty_state_shares": {"O": 0.4, "Si": 0.0, "Hf": 0.59, "Mg": 0.01, "Ba": 0.0}, "threshold_shift_V": -0.931, "largest_force_left_eV_per_angstrom": 0.217, "dopants": {"Ba": {"effective_coordination_number": 6.82, "oxygen_bond_angstrom": 2.777, "share_of_its_oxygens_on_Si": 0.4, "share_of_its_oxygens_on_Hf": 0.73}, "Mg": {"effective_coordination_number": 4.44, "oxygen_bond_angstrom": 2.051, "share_of_its_oxygens_on_Si": 0.5, "share_of_its_oxygens_on_Hf": 0.62}}, "Si_O_Si_bridges": 42, "oxygens_on_one_Si": 12, "O_O_bonds": 0}, "structure_from_the_learned_potentials": {"cell_angstrom": [10.5, 10.5, 29.0], "elements": "O O O O O Si O Si O O O O Si O Si O Si O Si O O O O Si O Si Si Si O Si O O O Si O Si Si O Si Si O O Si O O Si O Si O O O O O O O Si Si O O O O Si O O O O O O Si O O Si O Hf O O O O Hf Hf O O Hf O O Hf O O Hf O Hf O O O O O Hf O Hf O O O O O O O Hf O O O Hf Hf Hf O O Hf O Hf Hf O O O Hf Hf Hf O O O O O O Hf Hf Hf O O Hf O O O O O O Hf O Mg Mg O O Ba Ba Mg O O O O O Mg Mg Mg", "tags": "0001011101010110011000000001011011100000001011011100110001011111101111011222212112112211212122221211222212212112211212122211112221121112111112121111111111111111", "positions_angstrom": [[1.98, 3.914, 8.171], [7.871, 2.614, 8.288], [5.545, 5.747, 6.792], [5.24, 8.4, 10.78], [4.013, 0.08, 6.212], [7.653, 0.904, 13.303], [4.234, 5.446, 10.74], [0.826, 4.797, 11.928], [9.98, 6.447, 5.411], [9.472, 9.342, 11.39], [4.756, 4.007, 8.56], [3.261, 3.007, 10.785], [0.583, 4.335, 8.9], [7.363, 9.56, 9.677], [3.87, 8.878, 11.558], [0.914, 9.46, 9.15], [7.845, 2.907, 6.673], [9.396, 3.536, 14.826], [1.99, 0.045, 9.705], [8.814, 4.104, 6.152], [8.344, 1.584, 5.838], [6.611, 7.559, 8.47], [1.002, 4.284, 5.757], [5.262, 9.753, 6.828], [1.362, 9.98, 6.636], [8.335, 0.04, 6.36], [10.143, 5.045, 6.251], [9.943, 9.571, 12.952], [5.351, 8.254, 6.205], [2.978, 2.337, 16.054], [9.368, 0.63, 13.282], [2.798, 0.661, 8.464], [10.385, 5.792, 12.746], [8.232, 10.226, 10.827], [2.486, 1.408, 12.952], [9.176, 7.733, 6.049], [5.084, 4.227, 6.991], [10.095, 8.07, 7.346], [2.203, 3.553, 6.582], [0.196, 9.522, 7.701], [6.27, 3.27, 6.423], [4.989, 9.603, 8.415], [2.092, 2.197, 11.632], [9.394, 0.018, 7.615], [8.772, 1.139, 10.305], [4.528, 3.921, 10.205], [2.123, 1.965, 6.277], [3.615, 6.05, 12.088], [1.073, 9.419, 13.035], [7.402, 5.038, 12.801], [6.756, 10.362, 6.7], [8.835, 9.25, 5.431], [2.926, 7.516, 11.726], [4.076, 9.492, 13.015], [10.26, 2.956, 9.073], [2.582, 0.539, 6.865], [6.294, 7.138, 6.922], [3.096, 9.852, 10.598], [7.734, 7.048, 6.241], [4.384, 6.242, 13.476], [8.382, 3.681, 10.723], [7.227, 3.752, 11.902], [1.549, 1.584, 15.604], [2.286, 5.243, 12.56], [1.334, 1.218, 10.583], [10.331, 5.324, 7.853], [3.999, 1.304, 15.277], [0.834, 5.056, 10.325], [8.789, 2.585, 9.613], [5.848, 3.475, 11.022], [3.7, 4.014, 6.174], [6.005, 8.761, 9.378], [7.42, 2.421, 12.852], [1.89, 7.369, 22.062], [5.388, 0.686, 23.589], [0.14, 1.0, 21.763], [5.386, 3.494, 23.527], [0.127, 7.699, 17.535], [8.891, 2.119, 22.057], [2.281, 8.31, 16.788], [7.211, 10.389, 12.097], [1.888, 0.687, 23.584], [3.578, 6.649, 19.051], [9.305, 8.458, 13.911], [5.391, 8.747, 23.535], [5.391, 7.37, 22.066], [3.876, 8.302, 18.102], [8.124, 4.392, 17.811], [3.641, 10.035, 23.161], [10.288, 2.448, 17.652], [0.141, 10.037, 23.159], [2.992, 3.84, 15.424], [3.639, 1.001, 21.769], [8.89, 5.934, 23.587], [5.385, 5.933, 23.589], [7.144, 8.778, 21.584], [2.64, 10.382, 14.334], [0.139, 6.253, 21.767], [0.121, 3.249, 19.454], [3.373, 2.302, 17.601], [1.888, 5.933, 23.582], [3.639, 6.254, 21.767], [1.886, 3.494, 23.522], [7.139, 6.254, 21.774], [6.843, 0.485, 14.596], [3.633, 3.523, 21.572], [0.137, 4.783, 23.151], [5.15, 6.161, 15.993], [0.139, 8.774, 21.581], [5.425, 2.042, 19.887], [7.18, 1.298, 19.301], [3.636, 4.783, 23.153], [5.388, 2.119, 22.06], [0.985, 9.592, 15.695], [5.363, 7.275, 19.982], [7.141, 10.036, 23.165], [1.6, 9.766, 18.232], [1.888, 2.118, 22.053], [7.029, 8.125, 19.412], [1.893, 8.745, 23.531], [8.888, 3.495, 23.526], [0.134, 3.524, 21.568], [9.228, 6.13, 17.803], [3.321, 5.751, 15.284], [0.206, 8.697, 19.339], [2.7, 6.285, 17.209], [7.138, 3.528, 21.574], [7.14, 1.004, 21.775], [8.891, 8.746, 23.539], [8.886, 2.202, 19.96], [1.718, 7.058, 14.95], [7.138, 4.784, 23.158], [6.156, 5.041, 17.26], [0.171, 0.511, 17.08], [8.974, 7.517, 19.777], [8.894, 0.688, 23.586], [8.513, 2.856, 16.447], [9.564, 10.176, 18.609], [4.671, 4.861, 18.628], [1.878, 7.424, 19.907], [6.5, 9.942, 19.063], [3.648, 8.777, 21.579], [7.096, 1.588, 17.413], [8.891, 7.373, 22.067], [6.515, 3.552, 15.96], [1.233, 7.357, 13.048], [5.853, 1.653, 15.79], [0.836, 3.18, 12.2], [7.206, 6.852, 17.858], [3.796, 10.49, 19.292], [6.083, 8.276, 14.394], [10.259, 7.826, 15.479], [1.897, 2.44, 19.911], [9.147, 6.233, 15.818], [9.308, 1.041, 15.815], [3.602, 9.071, 15.534], [0.086, 5.072, 18.826], [8.917, 5.265, 14.037], [3.783, 3.188, 19.354], [0.002, 2.056, 14.276]]}, "structure_after_r2SCAN": {"cell_angstrom": [10.5, 10.5, 29.0], "elements": "O O O O O Si O Si O O O O Si O Si O Si O Si O O O O Si O Si Si Si O Si O O O Si O Si Si O Si Si O O Si O O Si O Si O O O O O O O Si Si O O O O Si O O O O O O Si O O Si O Hf O O O O Hf Hf O O Hf O O Hf O O Hf O Hf O O O O O Hf O Hf O O O O O O O Hf O O O Hf Hf Hf O O Hf O Hf Hf O O O Hf Hf Hf O O O O O O Hf Hf Hf O O Hf O O O O O O Hf O Mg Mg O O Ba Ba Mg O O O O O Mg Mg Mg", "tags": "0001011101010110011000000001011011100000001011011100110001011111101111011222212112112211212122221211222212212112211212122211112221121112111112121111111111111111", "positions_angstrom": [[1.98, 3.914, 8.171], [7.871, 2.614, 8.288], [5.545, 5.747, 6.792], [5.327, 8.417, 10.77], [4.013, 0.08, 6.212], [7.842, 0.991, 13.277], [4.288, 5.481, 10.633], [0.933, 4.93, 11.845], [9.98, 6.447, 5.411], [9.501, 9.333, 11.354], [4.756, 4.007, 8.56], [3.329, 3.002, 10.815], [0.583, 4.335, 8.9], [7.391, 9.601, 9.668], [3.961, 8.914, 11.514], [0.914, 9.46, 9.15], [7.845, 2.907, 6.673], [9.785, 3.652, 14.589], [2.001, 0.036, 9.705], [8.814, 4.104, 6.152], [8.344, 1.584, 5.838], [6.611, 7.559, 8.47], [1.002, 4.284, 5.757], [5.262, 9.753, 6.828], [1.362, 9.98, 6.636], [8.335, 0.04, 6.36], [10.143, 5.045, 6.251], [10.072, 9.62, 12.881], [5.351, 8.254, 6.205], [3.601, 2.405, 15.879], [9.527, 0.712, 13.111], [2.798, 0.661, 8.464], [10.562, 5.99, 12.655], [8.268, 10.246, 10.83], [2.229, 1.587, 13.061], [9.176, 7.733, 6.049], [5.084, 4.227, 6.991], [10.095, 8.07, 7.346], [2.203, 3.553, 6.582], [0.196, 9.522, 7.701], [6.27, 3.27, 6.423], [4.989, 9.603, 8.415], [2.079, 2.274, 11.607], [9.394, 0.018, 7.615], [8.783, 1.168, 10.308], [4.584, 3.932, 10.203], [2.123, 1.965, 6.277], [3.75, 6.068, 12.018], [1.191, 9.434, 12.932], [7.559, 5.115, 12.777], [6.756, 10.362, 6.7], [8.835, 9.25, 5.431], [3.062, 7.541, 11.704], [4.201, 9.608, 12.92], [10.26, 2.956, 9.073], [2.582, 0.539, 6.865], [6.294, 7.138, 6.922], [3.135, 9.837, 10.553], [7.734, 7.048, 6.241], [4.608, 6.239, 13.345], [8.404, 3.749, 10.67], [7.31, 3.829, 11.898], [2.212, 1.54, 15.858], [2.422, 5.253, 12.474], [1.38, 1.216, 10.6], [10.331, 5.324, 7.853], [4.441, 1.498, 14.813], [0.9, 5.159, 10.246], [8.789, 2.606, 9.61], [5.894, 3.544, 11.063], [3.7, 4.014, 6.174], [6.048, 8.786, 9.358], [7.538, 2.486, 12.809], [2.517, 7.502, 21.88], [6.015, 0.819, 23.407], [0.767, 1.132, 21.581], [6.014, 3.626, 23.345], [0.624, 7.829, 17.406], [9.518, 2.252, 21.875], [2.717, 8.407, 16.697], [7.288, 10.434, 12.134], [2.515, 0.819, 23.402], [4.154, 6.79, 18.925], [9.411, 8.62, 13.952], [6.019, 8.879, 23.353], [6.018, 7.503, 21.884], [4.394, 8.415, 17.945], [8.646, 4.517, 17.67], [4.268, 10.167, 22.979], [10.775, 2.576, 17.495], [0.769, 10.169, 22.977], [3.348, 3.929, 15.393], [4.267, 1.133, 21.587], [9.518, 6.066, 23.405], [6.012, 6.065, 23.407], [7.771, 8.911, 21.402], [2.923, 10.518, 14.315], [0.767, 6.385, 21.585], [0.734, 3.372, 19.268], [4.497, 2.343, 17.232], [2.516, 6.065, 23.4], [4.267, 6.386, 21.585], [2.513, 3.626, 23.34], [7.766, 6.387, 21.592], [7.187, 0.588, 14.658], [4.26, 3.655, 21.39], [0.764, 4.915, 22.969], [5.591, 6.272, 15.824], [0.767, 8.906, 21.399], [6.07, 2.144, 19.722], [7.828, 1.365, 19.142], [4.263, 4.916, 22.971], [6.016, 2.251, 21.878], [1.36, 9.671, 15.571], [5.966, 7.418, 19.805], [7.768, 10.169, 22.983], [2.082, 9.91, 18.107], [2.516, 2.251, 21.871], [7.626, 8.269, 19.245], [2.52, 8.877, 23.348], [9.516, 3.627, 23.344], [0.762, 3.657, 21.386], [9.763, 6.223, 17.679], [3.723, 5.828, 15.222], [0.735, 8.832, 19.211], [3.183, 6.402, 17.13], [7.765, 3.66, 21.392], [7.767, 1.136, 21.593], [9.519, 8.878, 23.357], [9.515, 2.323, 19.804], [2.157, 7.177, 14.864], [7.765, 4.916, 22.976], [6.699, 5.216, 17.083], [0.626, 0.637, 16.953], [9.554, 7.601, 19.634], [9.522, 0.82, 23.404], [9.015, 2.992, 16.274], [9.999, 10.289, 18.53], [5.243, 5.015, 18.459], [2.444, 7.569, 19.741], [7.032, 10.052, 18.874], [4.276, 8.909, 21.397], [7.701, 1.709, 17.28], [9.518, 7.505, 21.885], [7.029, 3.701, 15.833], [1.478, 7.438, 13.004], [6.201, 1.833, 15.859], [0.829, 3.31, 12.04], [7.753, 7.001, 17.689], [4.37, 10.611, 19.109], [6.372, 8.492, 14.284], [10.605, 8.001, 15.392], [2.558, 2.578, 19.628], [9.632, 6.311, 15.704], [9.876, 1.201, 15.588], [3.998, 9.315, 15.496], [0.674, 5.183, 18.647], [9.146, 5.385, 13.936], [4.494, 3.292, 19.124], [0.286, 2.136, 13.927]]}, "run_times": ["melt and quench of 2 cells with the learned potential PET-MAD, 64 runs (160 atoms): 1,922 to 4,741 s each on 4 vCPUs (AMD EPYC, Intel Xeon).", "r²SCAN relaxation, 128 runs (160 atoms): 96 to 1,049 s each on 16 vCPUs (AMD EPYC, Intel Xeon).", "HSE06 single point, 4 runs (160 atoms): 416 to 700 s each on 16 vCPUs (AMD EPYC, Intel Xeon)."]}